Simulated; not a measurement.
{"title": "A matched pair for the selective deposition of Mo: MoO₂Cl₂, with no inhibitor, on oxidised Co and on HfO₂", "precursor": "MoO₂Cl₂ [dichlorodioxomolybdenum]", "co-reactant": "H₂ [hydrogen]", "series": ["Selective deposition: MoO₂Cl₂ [dichlorodioxomolybdenum], with no inhibitor, on two surfaces. The first is each member in turn, and the second is amorphous HfO₂ with 6.7 OH per nm²"], "method": "Plane-wave PAW DFT, on periodic slabs. Learned potentials quenched any glass and proposed the poses and paths, and r²SCAN+rVV10 refined the lowest, so it gives the structures, bond lengths and charges. The other functionals' energies are single points on those structures, with hybrids only where the slab has a gap. A lower pose or path may exist, and only a few sorts of first reaction were searched.", "known_errors": "Such calculations failed our test of whether they predict a measured selectivity. A kinetic rule, which we fixed beforehand, turned their energies into a call of growth on one surface, on the other, or with no selectivity. It was right for 22 of 50 published cases (44%), where always saying “no selectivity” is right for 25. Of the 25 selective cases it got 6 and had 3 backwards, and it called 9 of the other 25 selective. Where all the functionals agreed it was right for 19 of 38. On 24 further cases it got 11, as does that same guess. This tests the slabs, the energies and that rule together, and says nothing of any one energy's accuracy. The simpler comparisons of rates that are given here weren't tested themselves, and neither they nor the methods' agreement should be read as a forecast of whether or where a film grows. Each surface is one small, ideal patch, which is taken to stay as it is. A rate is that of the most reactive site that was found, however scarce, so a face with few such sites can seem as reactive as one with many. Steps, grain boundaries, dirt, later reactions, the precursor's decomposition in the gas and the growth of nuclei are left out, so a ratio of first steps' rates isn't a film's selectivity. This method's transition states missed our check against measurements: r²SCAN+rVV10 put 18 of 19, mostly of small molecules on silicon and metals, lower against the gas than experiments do, and was off by 0.38 eV on average (76% of their mean size, or 3.7 decades in a rate at 250 °C), and rev-vdW-DF2 by 0.30 eV (59%). A second check judged r²SCAN+rVV10's mean errors by pass marks that we fixed beforehand. Its measurements are mostly of small molecules, and its desorptions mostly of weakly bound ones, near 200 K. The 55 free-energy barriers to desorption from metals were 22% off, mostly too high, which passes, but is no better than guessing one value for all (rev-vdW-DF2 was 30% off, mostly too low, and misses). Without Au and Ag r²SCAN+rVV10's error is 32%, which would miss. The 31 on bare oxides and graphite were 18% off, which passes (rev-vdW-DF2 was 29% off, and misses). The 20 prefactors of desorption were 1.5 decades off, mostly too high, which only just passes, but is no better than guessing one value for all. The 16 free-energy barriers to a first reaction on metals were 26% off, mostly too low, which misses (rev-vdW-DF2 was 26% off, mostly too low, and misses). The 14 free-energy barriers to a layer's decomposition on metals were 51% off, mostly too high, which misses, and is no better than guessing one value for all (rev-vdW-DF2 was 50% off, and misses). The worst was four times too high, in a perfect layer that left its fragments no free site, and 3 more layers gave no value. The 10 chances that a precursor reacts at a collision were 4.2 decades off, too high in 8, which misses, and is no better than guessing one value for all (rev-vdW-DF2 was 4.0 decades off, too high in 8, and misses). About half of those references are our estimates from the dose that saturates a face, whereas the calculation is for its best site. The 12 chances that H₂ or CH₄ reacts at a collision with a metal were 1.6 decades off, too high in 12, which passes (rev-vdW-DF2 was 1.0 decades off, too high in 10, and passes). The 43 full layers' densities were 27% off, which misses. On metals the outcome was right for 42 of 43 molecules that react on heating, and 18 of 27 that leave whole, which misses. Another 5 of its slowest cases hadn't ended. No rate was checked for a precursor of Mo, Ru or Hf, on a native oxide, or for any precursor on a layer. On the cobalt oxide, rev-vdW-DF2 and optB88-vdW nearly close the slab's gap (to 0.1 and 0.2 eV, against 0.9 in r²SCAN+rVV10 and 2.6 in HSE06-D3(BJ)), so their values there deserve less trust. For two layers' loss by heat they put the products 0.4 to 1.1 eV (18 to 36%) below r²SCAN+rVV10's, where HSE06-D3(BJ) put them 0.3 eV above.", "definitions": "Energies are electronic ones, in eV, with no zero-point term. A binding energy, a top and a reaction energy count from the surface and the molecule apart, and are negative where they lie lower. A reaction's top is its highest saddle, or what stands in for one, and its products may lie higher still. Its barrier is that top above the whole molecule's bound state, as it's given. No barrier was searched between that state and the gas or a path's start, so the desorption barrier is taken as the binding's size. A reaction's values are those of the site where its path was followed, and its product may lie lower at another. A table of the fastest reaction's rates takes each method's own fastest at each temperature. A star marks what is bound to the surface, and ·H a molecule or ligand that has taken up a hydrogen.", "rates": {"about": "Rates are by transition-state theory, from each named method's energies on r²SCAN+rVV10's structures, with a value for each temperature. The spread is the range of the methods' logarithms. rev-vdW-DF2 and optB88-vdW are close kin, so their agreement shows little. Gases are ideal, with their translation, rigid rotation, symmetry number and spin. Calculated vibrations are r²SCAN+rVV10's harmonic ones, of the whole molecule and of the surface's light atoms that it engages. A small imaginary one counts as real, and any under 50 cm⁻¹ is raised to that. Estimated vibrations come from a rule of ours, which turns a gas's rigid motions into soft vibrations and is fitted to calculated ones, so their prefactors are only typical ones. On 919 calculated states, most of them outside that fit, it misses the free energy's thermal part by 12% on average (about 13-fold in a rate at 280 °C), and by far more with bulky ligands, so it's shifted to match a like calculated state where there is one. Where H₂ meets a precursor's fragment, the estimate for a top or an added product is instead the median of the like calculated ones, which misses those by 7% on average. Every site is taken to cover 0.2 nm², to match the calculated one, to ignore its neighbours and to trap each molecule that strikes it while it's empty. Desorption follows from that by detailed balance. “At once” marks a constant over kT/h, about 10¹³ s⁻¹, where this theory fails and no spread is given. A reaction's rate is how fast an unreacted site is converted for good, if that were its only reaction. A product can fall back until its by-product leaves, or until a further step uses it up, which is assumed to take a second. Only the time that a site spends unreacted is counted, so a rate can exceed that step's. The rate includes the wait for a molecule, so it can't exceed the collisions, and methods that all reach that limit may still differ on the barrier. Tunnelling, other conformers and a weakly bound molecule's free gliding are left out, so the spread isn't the whole error. These are single steps on an ideal face, and not rates of growth.", "celsius": [250, 400, 550], "pressures_Pa": {"precursor": 10, "co-reactant": 100}}, "surfaces": {"oxidised Co": {"is": "wurtzite CoO(0001) with 5.7 bridging OH per nm² (a model of cobalt's native oxide)", "note": "A real native oxide is disordered, has the metal beneath it, and is closer to Co(OH)₂ and rock-salt CoO, whose Co has six bonds. Wurtzite stands in for those because a rock-salt slab had several orbital states within about 0.1 eV, between which repeated runs differed. No Hubbard U is applied to Co.", "slab's_band_edges_from_the_vacuum_eV": {"r²SCAN+rVV10": {"highest_filled": -4.19, "lowest_empty": -3.25}, "HSE06-D3(BJ)": {"highest_filled": -5.26, "lowest_empty": -2.65}}}, "HfO₂": {"is": "amorphous HfO₂ with 6.7 OH per nm²", "note": "This is one patch of 1.2 nm² of one glass, whose sites differ from each other and from other patches'.", "slab's_band_edges_from_the_vacuum_eV": {"r²SCAN+rVV10": {"highest_filled": -5.69, "lowest_empty": -1.4}, "HSE06-D3(BJ)": {"highest_filled": -6.39, "lowest_empty": -1.07}}}}, "precursor_on_the_clean_surfaces": {"oxidised Co": {"cell": "1.40 nm², 120 atoms before the gas, 1×1 k-points and 540 eV", "doubts": ["Some of these results are doubtful; see the notes after them."], "whole_molecule": {"held_by": "1 bond between its Mo and the face's O, 1 bond between its O and the face's Co, 1 bond between its Cl and the face's Co and 1 hydrogen bond between its O and the face's H", "shortest_distances_Å": {"its Mo to the face's O": 1.79, "its O to the face's Co": 1.95, "its Cl to the face's Co": 2.32}, "its_most_stretched_bond": "Mo–Cl, by 17%", "bader_charge_of_the_bound_molecule_e": -0.59, "binding_energy_eV": {"r²SCAN+rVV10": -3.09, "rev-vdW-DF2": -2.64, "optB88-vdW": -2.84, "HSE06-D3(BJ)": -3.09, "spread": "0.45 eV (15%)"}, "vibrations": "calculated", "desorption": {"log10_prefactor_per_second_at_400_C": 17.4, "log10_rate_constant_per_second": {"r²SCAN+rVV10": [-11.1, -4.7, -0.7], "rev-vdW-DF2": [-6.7, -1.3, 2.1], "optB88-vdW": [-8.7, -2.9, 0.8], "HSE06-D3(BJ)": [-11.1, -4.7, -0.7], "spread": [4.4, 3.4, 2.8]}}}, "fastest_reaction_by_r²SCAN+rVV10_at_400_C": {"equation": "O–H* + MoO₂Cl₂ → O–MoO₂Cl* + HCl", "doubts": ["Some of these results are doubtful; see the notes after them."], "sort": "exchange of its Cl with the face's O–H", "lengths_at_its_top_Å": {"O–H, parting": 1.01, "H–Cl, forming": 1.84, "Mo–O, forming": 2.09}, "reaction_energy_with_the_by_product_in_the_gas_eV": {"r²SCAN+rVV10": -1.49, "rev-vdW-DF2": -1.23, "optB88-vdW": -1.36, "HSE06-D3(BJ)": -1.5, "spread": "0.27 eV (18%)"}, "the_same_with_the_product_settled_to_a_lower_form_which_the_rates_do_not_use_eV": {"r²SCAN+rVV10": -1.61, "rev-vdW-DF2": -1.3, "optB88-vdW": -1.44, "HSE06-D3(BJ)": -1.61, "spread": "0.31 eV (19%)"}, "vibrations": "calculated", "log10_prefactor_per_second_at_400_C": 12.1, "notes_on_the_results": {"doubts": ["Another proposed path, which might be lower, came to nothing in DFT."]}}, "other_reactions": [{"equation": "MoO₂Cl₂ → MoO₂Cl* + Cl* (one of its paths)", "no_result": "DFT followed it, but its top, its product or its rate was unsound, so its values are left out. As calculated it wasn't clearly faster than those that are given, though it might be."}, {"equation": "MoO₂Cl₂ → MoO₂Cl* + Cl* (one of its paths)", "r²SCAN+rVV10": {"reaction_energy_eV": -3.1}, "notes_on_the_results": {"doubts": ["At 400 °C its product mostly falls back."]}}], "notes_on_the_results": {"doubts": ["The face has rearranged under the bound molecule, in that 2 of its Co–O and 1 of its O–H bonds parted. The binding includes that, and no barrier to it was searched for."]}}, "HfO₂": {"cell": "1.19 nm², 105 atoms before the gas, 1×1 k-points and 540 eV", "doubts": ["Some of these results are doubtful; see the notes after them."], "whole_molecule": {"held_by": "2 bonds between its Mo and the face's O, 1 bond between its O and the face's Hf, 1 hydrogen bond between its Cl and the face's H and 1 hydrogen bond between its O and the face's H", "shortest_distances_Å": {"its Mo to the face's O": 2.07, "its O to the face's Hf": 2.21, "its Cl to the face's H": 2.14}, "its_most_stretched_bond": "Mo–Cl, by 9%", "bader_charge_of_the_bound_molecule_e": -0.22, "binding_energy_eV": {"r²SCAN+rVV10": -1.92, "rev-vdW-DF2": -1.5, "optB88-vdW": -1.7, "HSE06-D3(BJ)": -1.88, "ωB97M-V": -1.86, "spread": "0.42 eV (22%)"}, "vibrations": "calculated", "desorption": {"log10_prefactor_per_second_at_400_C": 18.1, "log10_rate_constant_per_second": {"r²SCAN+rVV10": [0.8, 4.7, 7.1], "rev-vdW-DF2": [4.8, 7.8, 9.7], "optB88-vdW": [3.0, 6.4, 8.5], "HSE06-D3(BJ)": [1.3, 5.0, 7.4], "ωB97M-V": [1.4, 5.1, 7.5], "spread": [4.0, 3.1, 2.6]}}}, "fastest_reaction_by_r²SCAN+rVV10_at_400_C": {"equation": "O–H* + MoO₂Cl₂ → O–MoO₂Cl* + HCl", "doubts": ["Some of these results are doubtful; see the notes after them."], "sort": "exchange of its Cl with the face's O–H", "lengths_at_its_top_Å": {"O–H, parting": 1.37, "H–Cl, forming": 1.44, "Mo–O, forming": 1.89}, "reaction_energy_with_the_by_product_in_the_gas_eV": {"r²SCAN+rVV10": -1.02, "rev-vdW-DF2": -0.77, "optB88-vdW": -0.89, "HSE06-D3(BJ)": -1.1, "ωB97M-V": -1.01, "spread": "0.33 eV (32%)"}, "the_same_with_the_product_settled_to_a_lower_form_which_the_rates_do_not_use_eV": {"r²SCAN+rVV10": -1.22, "rev-vdW-DF2": -0.93, "optB88-vdW": -1.05, "HSE06-D3(BJ)": -1.31, "ωB97M-V": -1.21, "spread": "0.38 eV (31%)"}, "desorption_barrier_of_the_by_product_eV": {"r²SCAN+rVV10": 0.36, "rev-vdW-DF2": 0.33, "optB88-vdW": 0.36, "HSE06-D3(BJ)": 0.38, "ωB97M-V": 0.28, "spread": "0.10 eV (28%)"}, "vibrations": "calculated", "log10_prefactor_per_second_at_400_C": 12.4, "notes_on_the_results": {"doubts": ["An approximate top stands in for its transition state, so its rate is rough.", "Its top is a saddle that a separate search of ours found, and wasn't converged again here."]}}, "other_reactions": [{"equation": "MoO₂Cl₂ → MoO₂Cl* + Cl*", "doubts": ["Some of these results are doubtful; see the notes after them."], "r²SCAN+rVV10": {"reaction_energy_eV": -1.87}, "notes_on_the_results": {"doubts": ["At 400 °C its product mostly falls back.", "One of its bonds parts where no saddle was located, so its saddle is that of another stage.", "Its saddle is very loose, or another motion's."]}}, {"equation": "O–H* + MoO₂Cl₂ → O–MoOCl₂(OH)*", "doubts": ["Some of these results are doubtful; see the notes after them."], "r²SCAN+rVV10": {"reaction_energy_eV": -1.96}, "notes_on_the_results": {"doubts": ["At 400 °C its product mostly falls back.", "Its reaction energy is that of a lower form of the product, to which no way was calculated."]}}], "notes_on_the_results": {"doubts": ["D3's coefficients for Mo switch near these structures, by a step of about 0.09 eV for each such atom, so HSE06-D3(BJ)'s values are less sure."]}}}, "co_reactant_on_the_clean_surface": {"oxidised Co": {"cell": "1.40 nm², 120 atoms before the gas, 1×1 k-points and 540 eV", "whole_molecule": {"held_by": "no bond or hydrogen bond, going by distances", "shortest_distances_Å": {"its H to the face's Co": 2.86}, "bader_charge_of_the_bound_molecule_e": -0.01, "binding_energy_eV": {"r²SCAN+rVV10": -0.11, "rev-vdW-DF2": -0.05, "optB88-vdW": -0.08, "HSE06-D3(BJ)": -0.12, "spread": "0.07 eV (64%)"}, "vibrations": "calculated", "desorption": {"log10_rate_constant_per_second": {"r²SCAN+rVV10": [12.9, 12.9, 12.9], "rev-vdW-DF2": ["at once", "at once", 13.2], "optB88-vdW": ["at once", 13.1, 13.0], "HSE06-D3(BJ)": [12.8, 12.8, 12.8], "spread": [null, null, 0.4]}}}, "fastest_reaction_by_r²SCAN+rVV10_at_400_C": {"equation": "OH* + H₂ → H* + H₂O (one of its paths)", "doubts": ["Some of these results are doubtful; see the notes after them."], "sort": "condensation of its H–H with the face's O–H group", "lengths_at_its_top_Å": {"H–H, parting": 0.81, "H–O, forming": 1.74, "Co–H, forming": 1.81}, "barrier_eV": {"r²SCAN+rVV10": 0.41, "rev-vdW-DF2": 0.33, "optB88-vdW": 0.36, "HSE06-D3(BJ)": 0.44, "spread": "0.11 eV (27%)"}, "top_eV": {"r²SCAN+rVV10": 0.3, "rev-vdW-DF2": 0.28, "optB88-vdW": 0.28, "HSE06-D3(BJ)": 0.32, "spread": "0.04 eV (13%)"}, "reaction_energy_with_the_by_product_in_the_gas_eV": {"r²SCAN+rVV10": 0.99, "rev-vdW-DF2": 0.51, "optB88-vdW": 0.64, "HSE06-D3(BJ)": 0.97, "spread": "0.48 eV (48%)"}, "desorption_barrier_of_the_by_product_eV": {"r²SCAN+rVV10": 1.15, "rev-vdW-DF2": 0.73, "optB88-vdW": 0.81, "HSE06-D3(BJ)": 1.19, "spread": "0.46 eV (40%)"}, "vibrations": "calculated and estimated", "notes_on_the_results": {"doubts": ["Its top has no imaginary vibration among the atoms that were moved, so it's very flat, or needs more of the face to move."]}}, "log10_rate_of_the_fastest_reaction_per_site_per_second": {"r²SCAN+rVV10": [-0.5, 0.8], "rev-vdW-DF2": [0.9, 1.8, 2.4], "optB88-vdW": [0.5, 1.6, 2.3], "HSE06-D3(BJ)": [-2.5, -0.4, 0.9]}, "other_reactions": [{"equation": "H₂ → H* + H*", "r²SCAN+rVV10": {"top_eV": 0.29, "reaction_energy_eV": -0.16}, "notes_on_the_results": {"doubts": ["At 400 °C its product mostly falls back."]}}, {"equation": "OH* + H₂ → H* + H₂O (one of its paths)", "doubts": ["Some of these results are doubtful; see the notes after them."], "r²SCAN+rVV10": {"top_eV": 0.2, "reaction_energy_with_the_by_product_in_the_gas_eV": 1.33, "the_same_with_the_product_settled_to_a_lower_form_which_the_rates_do_not_use_eV": 0.99}, "notes_on_the_results": {"doubts": ["Its rate has the by-product leave before the product takes its settled form. If the two go together, the reaction may last more readily than its rate says, by up to 3.2 decades in r²SCAN+rVV10 at 250 °C."]}}]}}, "co_reactant_on_what_the_precursor_leaves_at_250_C": {"oxidised Co": {"cell": "1.40 nm², 125 atoms before the gas, 1×1 k-points and 540 eV", "doubts": ["Some of these results are doubtful; see the notes after them."], "whole_molecule": {"held_by": "no bond or hydrogen bond, going by distances", "shortest_distances_Å": {"its H to the face's Co": 2.95}, "bader_charge_of_the_bound_molecule_e": -0.01, "binding_energy_eV": {"r²SCAN+rVV10": -0.14, "rev-vdW-DF2": -0.06, "optB88-vdW": -0.08, "HSE06-D3(BJ)": 0.15, "spread": "0.29 eV (207%)"}, "vibrations": "calculated", "desorption": {"log10_prefactor_per_second_at_400_C": 12.6, "log10_rate_constant_per_second": {"r²SCAN+rVV10": [12.3, 12.4, 12.4], "rev-vdW-DF2": ["at once", 13.0, 12.9], "optB88-vdW": [12.9, 12.8, 12.8], "HSE06-D3(BJ)": ["at once", "at once", "at once"]}}}, "fastest_reaction_by_r²SCAN+rVV10_at_400_C": {"equation": "MoO₂Cl* + H₂ → MoHO₂* + HCl", "sort": "transfer of its hydrogen to the fragment's Cl", "lengths_at_its_top_Å": {"H–H, parting": 1.03, "H–Cl, forming": 1.52, "Mo–H, forming": 1.84}, "barrier_eV": {"r²SCAN+rVV10": 1.34, "rev-vdW-DF2": 1.27, "optB88-vdW": 1.33, "HSE06-D3(BJ)": 1.04, "spread": "0.30 eV (22%)"}, "top_eV": {"r²SCAN+rVV10": 1.2, "rev-vdW-DF2": 1.21, "optB88-vdW": 1.25, "HSE06-D3(BJ)": 1.19, "spread": "0.06 eV (5%)"}, "reaction_energy_with_the_by_product_in_the_gas_eV": {"r²SCAN+rVV10": 1.33, "rev-vdW-DF2": 1.27, "optB88-vdW": 1.33, "HSE06-D3(BJ)": 1.16, "spread": "0.17 eV (13%)"}, "desorption_barrier_of_the_by_product_eV": {"r²SCAN+rVV10": 0.5, "rev-vdW-DF2": 0.48, "optB88-vdW": 0.51, "HSE06-D3(BJ)": 0.5, "spread": "0.03 eV (6%)"}, "vibrations": "calculated", "log10_prefactor_per_second_at_400_C": 10.0}, "log10_rate_of_the_fastest_reaction_per_site_per_second": {"r²SCAN+rVV10": [-8.3, -5.7, -4.0], "rev-vdW-DF2": [-8.5, -5.8, -4.1], "optB88-vdW": [-8.8, -6.1, -4.4], "HSE06-D3(BJ)": [-8.2, -5.6, -4.0], "spread": [0.6, 0.5, 0.4]}, "other_reactions": [{"equation": "MoO₂Cl* + H₂ → MoHOCl(OH)*", "r²SCAN+rVV10": {"top_eV": 1.39, "reaction_energy_eV": 0.16}, "notes_on_the_results": {"doubts": ["At 400 °C its product mostly falls back."]}}], "notes_on_the_results": {"doubts": ["D3's coefficients for Mo switch near these structures, by a step of about 0.10 eV for each such atom, so HSE06-D3(BJ)'s values are less sure."]}}, "HfO₂": {"cell": "1.19 nm², 108 atoms before the gas, 1×1 k-points and 540 eV", "doubts": ["Some of these results are doubtful; see the notes after them."], "whole_molecule": {"held_by": "no bond or hydrogen bond, going by distances", "shortest_distances_Å": {"its H to the face's Hf": 3.26}, "bader_charge_of_the_bound_molecule_e": 0.0, "binding_energy_eV": {"r²SCAN+rVV10": -0.11, "rev-vdW-DF2": -0.09, "optB88-vdW": -0.12, "HSE06-D3(BJ)": -0.13, "ωB97M-V": -0.13, "spread": "0.04 eV (36%)"}, "vibrations": "calculated", "desorption": {"log10_prefactor_per_second_at_400_C": 12.9, "log10_rate_constant_per_second": {"r²SCAN+rVV10": [12.9, 12.9, 12.9], "rev-vdW-DF2": ["at once", 13.1, 13.0], "optB88-vdW": [12.8, 12.9, 12.8], "HSE06-D3(BJ)": [12.7, 12.8, 12.8], "ωB97M-V": [12.7, 12.8, 12.8], "spread": [null, 0.3, 0.2]}}}, "fastest_reaction_by_r²SCAN+rVV10_at_400_C": {"equation": "MoO₂Cl* + H₂ → MoHO₂* + HCl", "sort": "transfer of its hydrogen to the fragment's Cl", "lengths_at_its_top_Å": {"H–H, parting": 0.98, "H–Cl, forming": 1.57, "Mo–H, forming": 1.86}, "barrier_eV": {"r²SCAN+rVV10": 1.25, "rev-vdW-DF2": 1.19, "optB88-vdW": 1.25, "HSE06-D3(BJ)": 1.26, "ωB97M-V": 1.45, "spread": "0.26 eV (21%)"}, "top_eV": {"r²SCAN+rVV10": 1.14, "rev-vdW-DF2": 1.1, "optB88-vdW": 1.13, "HSE06-D3(BJ)": 1.13, "ωB97M-V": 1.32, "spread": "0.22 eV (19%)"}, "reaction_energy_with_the_by_product_in_the_gas_eV": {"r²SCAN+rVV10": 1.45, "rev-vdW-DF2": 1.33, "optB88-vdW": 1.4, "HSE06-D3(BJ)": 1.32, "ωB97M-V": 1.21, "spread": "0.24 eV (17%)"}, "desorption_barrier_of_the_by_product_eV": {"r²SCAN+rVV10": 0.41, "rev-vdW-DF2": 0.37, "optB88-vdW": 0.4, "HSE06-D3(BJ)": 0.39, "ωB97M-V": 0.15, "spread": "0.26 eV (63%)"}, "vibrations": "calculated", "log10_prefactor_per_second_at_400_C": 10.5}, "log10_rate_of_the_fastest_reaction_per_site_per_second": {"r²SCAN+rVV10": [-7.9, -5.2, -3.6], "rev-vdW-DF2": [-7.3, -4.9, -3.4], "optB88-vdW": [-7.6, -5.1, -3.5], "HSE06-D3(BJ)": [-7.6, -5.1, -3.5], "ωB97M-V": [-9.5, -6.6, -4.7], "spread": [2.2, 1.7, 1.3]}, "other_reactions": [{"equation": "MoO₂Cl* + H₂ → MoHOCl(OH)*", "r²SCAN+rVV10": {"top_eV": 1.35, "reaction_energy_eV": 0.51}, "notes_on_the_results": {"doubts": ["At 400 °C its product mostly falls back."]}}], "notes_on_the_results": {"doubts": ["D3's coefficients for Mo switch near these structures, by a step of about 0.09 eV for each such atom, so HSE06-D3(BJ)'s values are less sure."]}}}, "comparison": {"about": "These are calculated steps on ideal slabs, and no forecast of whether or where a film grows, even where the methods agree. A rule that we built on such steps called 22 of 50 published cases of selective deposition rightly (44%), where always saying “no selectivity” gets 25. What follows comes from the same states as the rates above. The precursor's uptake is how often an empty site gains it for at least a second. Where the bound molecule stays that long, every collision is assumed to count, less any that a calculated saddle before that state turns back. Otherwise it's the collisions times the chance of its likeliest reaction that leaves its central atom there. It has a range where a product can fall back or carry that atom off, or where the whole molecule, if it ignored its neighbours, would fill most sites but leaves within a second, as the further step that uses that state up takes a second or no time. Where r²SCAN+rVV10 has a by-product leave within that second, its calculated exit is the further step, and gives no range.", "log10_of_the_precursor's_uptake_on_oxidised Co_over_that_on_HfO₂": {"r²SCAN+rVV10": [0.0, 0.0, 0.0], "rev-vdW-DF2": [0.0, 0.0, 0.1], "optB88-vdW": [0.0, 0.0, 0.0], "HSE06-D3(BJ)": [0.0, 0.0, 0.0], "spread": [0.0, 0.0, 0.1]}, "at_400_C": "By r²SCAN+rVV10, on oxidised Co the precursor binds by 3.1 eV and stays, and is assumed to be taken up at every collision, which is an upper limit, as any barrier on its way in is left out. On oxidised Co the face has to rearrange to reach its bound state. On HfO₂ the precursor is taken up by reacting (O–H* + MoO₂Cl₂ → O–MoO₂Cl* + HCl), at very roughly 10^4 s⁻¹. On HfO₂ the top is approximate, so the rate is rough. Its calculated uptake is within tenfold on the two by all 4 methods. It's over 1 s⁻¹ on both by all 4 methods."}}